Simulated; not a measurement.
{"formula": "GaAs", "space_group": "F-43m", "property": "relaxed structure and ground state", "method": {"name": "r²SCAN", "program": "dft", "in_general": "The crystal is relaxed with density functional theory in a plane-wave PAW code, using r²SCAN, a meta-GGA functional, with spin. DFT starts from a learned potential's guess (PET-MAD or PET-OMat) where that lies near the starting structure, and from the starting structure too where the guess goes far. A few collinear magnetic orders are tried wherever a moment survives, and the relaxation keeps the starting symmetry unless such an order lowers it. All this is at 0 K, for perfectly ordered crystals, without zero-point energy, spin–orbit coupling, a Hubbard U or long-range dispersion forces."}, "values": {"volume_Å3_per_atom": 22.74, "density_g_per_cm3": 5.28, "formation_energy_eV_per_atom": -0.454, "cohesive_energy_eV_per_atom": 3.31, "band_gap_eV": 0.96, "least_direct_gap_eV": 0.96, "magnetic_order": "none"}, "structure": {"cell": {"a": 5.666}, "sites": [["Ga", "4a", 0, 0, 0], ["As", "4c", 0.25, 0.25, 0.25]], "relaxed_in": "r²SCAN", "starting_structure": "a measured one from the Crystallography Open Database", "before_relaxation": {"space_group": "F-43m", "cell": {"a": 5.654}, "sites": [["Ga", "4a", 0, 0, 0], ["As", "4c", 0.25, 0.25, 0.25]]}}, "measured": ["Measured at an unlisted temperature: a = 5.654 Å (Wyckoff, Crystal Structures, volume 1, 1963; COD 9008845). The relaxed volume is 0.6% larger."], "notes_on_the_results": {"notes": ["Relaxed GaAs: space group F-43m, 2 atoms in the primitive cell, 22.74 Å³ per atom, 5.28 g/cm³", "Neighbours: Ga has 4 As at 2.45 Å [GaAs₄ tetrahedron]. As has 4 Ga at 2.45 Å.", "Formation energy: −0.454 eV per atom, from α-Ga (space group Cmce) and black As (space group Cmce, not its usual form).", "Magnetism: no moments survive from a start with parallel spins.", "Band gap (r²SCAN): 0.96 eV, direct, at Γ."]}, "run_times": {"this_calculation": ["r²SCAN single point, 2 runs (2 atoms): 2 s (9×9×9 k-mesh) and 3 s (6×6×6 k-mesh, spin-polarised) on 4 vCPUs (Intel Xeon).", "r²SCAN relaxation (2 atoms, 7×7×7 k-mesh, 4 steps): 4 s on 4 vCPUs (Intel Xeon).", "r²SCAN single point with band energies, 2 runs (2 atoms, 8×8×8 k-mesh): 1 s (bands at 2 k-points) and 2 s (bands at 96 k-points) on 4 vCPUs (Intel Xeon).", "Together these used 48 vCPU-seconds."]}}